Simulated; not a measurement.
{"material": "amorphous As₅₀Ga₁₇Se₃₃", "nominal_atomic_percent": {"As": 50.0, "Ga": 17.0, "Se": 33.0}, "how_its_cells_were_made": "A learned potential (a NEP) cooled 6 melts of about 100 atoms (starting temperature 1200 K) at 0.7 K/ps, under 0.3 GPa, and another, PET-MAD, annealed them. VASP, in r²SCAN+rVV10 without spin, then relaxed each glass's atoms and volume at 0 K. The melts were cooled under a load, which was chosen to bring six trial glasses near their measured densities. So fast a quench leaves more disorder than a real glass has, and the composition may really crystallise or unmix.", "cell": "Number 4 of 6. One cell's values scatter about the glass's.", "atoms_in_the_cell": {"As": 51, "Ga": 17, "Se": 34}, "structure": {"method": "A learned potential's quench, last relaxed in r²SCAN+rVV10 by our DFT code.", "cubic_cell_side_angstrom": 13.905, "positions_angstrom": {"As": [[0.32, 6.19, 12.66], [7.69, 7.62, 12.28], [1.44, 2.9, 12.34], [10.6, 3.62, 6.78], [12.36, 1.07, 1.17], [10.42, 11.86, 5.97], [1.41, 3.28, 0.91], [11.05, 7.2, 11.81], [12.4, 10.39, 11.38], [1.12, 8.54, 12.93], [7.61, 2.04, 12.53], [10.12, 9.78, 0.24], [7.18, 1.74, 1.0], [7.61, 4.04, 1.79], [11.7, 7.82, 0.27], [5.5, 13.76, 7.21], [8.25, 4.35, 6.95], [8.81, 0.63, 2.49], [2.75, 5.16, 9.4], [9.4, 0.41, 8.7], [3.52, 12.91, 8.53], [9.89, 6.25, 1.07], [3.53, 8.19, 12.87], [0.83, 11.79, 13.71], [11.64, 3.38, 1.57], [4.13, 7.41, 10.5], [11.98, 11.62, 9.32], [10.8, 1.32, 10.53], [6.53, 6.88, 10.13], [9.16, 5.71, 12.65], [0.84, 9.71, 10.74], [4.12, 11.8, 11.91], [10.24, 13.86, 0.62], [6.65, 7.99, 0.61], [1.72, 11.92, 11.41], [13.67, 2.26, 8.2], [10.61, 10.28, 4.06], [9.6, 2.99, 2.92], [10.72, 4.68, 4.57], [6.88, 13.84, 11.57], [9.57, 9.19, 11.79], [8.74, 8.32, 1.74], [7.16, 1.02, 9.33], [0.9, 6.71, 8.87], [2.36, 5.09, 11.86], [1.11, 5.73, 1.08], [3.98, 10.38, 13.9], [13.07, 10.22, 4.34], [10.0, 1.86, 12.88], [6.44, 10.41, 0.16], [0.94, 6.48, 6.37]], "Ga": [[4.82, 6.15, 4.45], [2.45, 12.95, 4.77], [3.69, 13.9, 13.15], [7.98, 3.46, 9.25], [11.43, 5.69, 7.84], [2.0, 8.83, 3.82], [12.86, 13.88, 3.29], [3.79, 3.31, 1.53], [3.45, 6.46, 0.83], [9.82, 8.92, 7.68], [9.55, 12.07, 9.64], [4.08, 8.54, 7.03], [6.86, 11.64, 6.98], [6.57, 3.88, 4.0], [0.12, 0.58, 6.41], [5.02, 11.23, 3.88], [2.53, 1.04, 9.49]], "Se": [[2.68, 11.13, 3.16], [6.84, 11.37, 2.32], [12.9, 11.68, 2.43], [4.07, 3.8, 3.94], [12.52, 6.95, 6.03], [1.61, 12.46, 7.02], [1.68, 13.9, 0.54], [4.87, 1.0, 1.3], [13.11, 5.18, 9.49], [0.21, 0.64, 9.93], [7.17, 6.23, 4.18], [8.05, 10.37, 8.7], [11.69, 0.07, 5.45], [10.25, 3.6, 10.21], [8.29, 12.67, 5.32], [12.1, 9.62, 8.02], [6.33, 4.6, 10.65], [1.76, 8.86, 6.25], [2.11, 3.0, 7.97], [12.78, 3.81, 3.69], [4.01, 7.84, 2.89], [7.35, 2.46, 5.72], [9.43, 8.63, 5.34], [4.43, 6.22, 6.81], [5.1, 4.83, 0.28], [9.55, 6.84, 8.86], [8.65, 12.3, 11.88], [1.1, 0.93, 4.14], [3.62, 1.92, 11.58], [5.74, 9.79, 5.7], [13.78, 8.33, 2.98], [4.78, 13.54, 4.77], [12.6, 12.39, 12.75], [4.14, 9.45, 9.26]]}}, "density": {"method": "The volume that VASP's r²SCAN+rVV10 gave after the learned potential's quench.", "known_error": "It was about 4% under the measured density in 32 chalcogenide glasses and films.", "g_per_cm3": 4.75}, "thermal_conductivity": {"method": "Calculated by the harmonic theory of Allen and Feldman, in r²SCAN+rVV10 without spin, by our plane-wave PAW DFT code. That relaxed the cell's atoms again at its volume, to 0.003 eV/Å, and found its force constants by perturbation theory, at 420 eV and Γ. They were interpolated to 4×4×4 wavevectors, with the long-ranged forces of the Born charges. A mode's diffusivity sums its couplings to the others by the heat flux, and we gave that sum's delta function a Gaussian's standard deviation of 0.47 meV, which is four spacings of the lower half of the modes. The modes have Bose–Einstein statistics, and the structure is frozen at every temperature. Anharmonicity, the long free paths of sound waves, any electrons' heat and a film's interfaces are left out.", "known_error": "It usually reads low, and it failed its check on changes. For about 35 chalcogenide glasses and films at room temperature, it gave a median of about 0.75 of the measured value, and 0.6 to 1.15 for eight in ten. Most bulk selenides read about 0.7, as did Ge₂Sb₂Te₅, the best-measured film, while one laboratory's films and two Te-rich glasses mostly read high. It followed the changes among bulk Ge–Ga–Se glasses, but among like tellurides it did worse than assuming none. Other temperatures are unchecked, and many such glasses soften or crystallise below 600 K.", "at_300_k_w_per_m_k": 0.184, "along_x_y_and_z_at_300_k_w_per_m_k": [0.184, 0.185, 0.183], "by_temperature_w_per_m_k": {"100 K": 0.161, "150 K": 0.174, "200 K": 0.18, "250 K": 0.183, "300 K": 0.184, "400 K": 0.186, "500 K": 0.187, "600 K": 0.187}}, "dielectric_response": {"method": "Perturbation theory in r²SCAN+rVV10 by our DFT code, on one shifted k-point, with the ions' part from the harmonic modes at Γ. One soft mode can dominate that part in a cell.", "known_error": "These weren't checked against measurements, and defect levels in a quenched cell's gap can inflate them. In 99 chalcogenide cells the electronic constant was a median 6% above that of a method in VASP, and the static one 9%. In this cell, the program warned that the k-points may be too few for this response.", "electronic_dielectric_constant": 10.6, "static_dielectric_constant": 16.3, "mean_born_charges_e": {"As": 0.37, "Ga": 2.49, "Se": -1.8}}, "run_times": ["r²SCAN+rVV10 relaxation, perturbation theory with a field and Allen–Feldman sums in our DFT code (102 atoms): 4,031 s on 16 vCPUs (AMD EPYC)."]}